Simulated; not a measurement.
{"film": "amorphous Y₂O₃", "gas": "H₂O", "method": "Plane-wave PAW DFT in VASP 6.6.1, at Γ, in fixed periodic cells with one neutral molecule or atom of the gas. The learned potential PET-MAD-S 1.6, with D3, proposed the sites and paths, and chose the optimiser's steps. Any structure here was then relaxed on r²SCAN+rVV10's own forces, with a cutoff of 400 eV and VASP's standard PAW datasets for most non-metals. Those settings also gave the vibrations, and leave multiple bonds such as N₂'s about 1% too long. Energies are single points at those structures, with more accurate datasets and a cutoff of 600 eV, in r²SCAN+rVV10, rev-vdW-DF2, PBE0-D3(BJ) and r²SCAN. The last lacks long-range dispersion, and any of them may prefer another site or path than the first's. Spin is assumed to be absent. Energies have no zero-point or thermal term, unless they say so.", "cells": "The film is modelled by 6 periodic cells, with no surface, which were chosen from 12 for a low energy and a wide gap. First the learned potential PET-MAD-S 1.6 quenched them from the melt at a median of about 600 K/ps, with springs to keep hot anions from pairing. r²SCAN, in an earlier build of our DFT code, then aged each by keeping whichever of over 100 local disturbances lowered it, and r²SCAN+rVV10 relaxed it to zero stress. This case tried 5 of them, with their atoms relaxed again in VASP.", "check_against_measurements": "This case has no verdict of its own. r²SCAN+rVV10's medians, with zero-point energy, were compared with measurements by marks that were set beforehand. Plain, melt-quenched amorphous SiO₂ passes, against silica glass. For He, Ne, H₂, O₂, Ar and N₂ the barriers to diffusion are off by 0.11 eV (14%) on average, and the permeabilities, at 200 to 1,000 °C, by a factor of 5. With Kr too, the permeabilities' activation energies are off by 0.16 eV (19%). Ar's barriers are too high, and O₂'s and N₂'s too low. SiO₂ of ordinary density that was built by bond switching is too open: its permeabilities are about 30 times too high, and their activation energies just miss their mark of 25%. A looser set of four barriers to diffusion, whose real films may differ from these cells, is off by 44%, and misses its mark of 35%. He's in amorphous ZrSiO₄ is within 1%, and water's is too low by under 10% in SiO₂ and by about a quarter in porous SiCOH, but H₂'s in hydrogenated carbon is six times too high. Against membranes that probably have pores or defects, with no mark, the activation energies of He and H₂ in SiC:H are six to eight times too high, and in the most methylated SiCOH, He's is about 20% too high and CO₂'s a third of the measured one. So a deposited film may pass a gas far more easily than these cells do.", "known_errors": "These are of the barrier to permeation in r²SCAN+rVV10, with percentages of the values' mean size. A case's cells scatter by 0.42 eV (37%) on average, as a standard deviation, so a median of five is itself rough. In cells of 22 films, nearly all of light elements, eight k-points or single points in a second code (our DFT code) each moved it by under 0.01 eV (under 1%) on average. Relaxing at the final settings moved it by 0.02 eV (1%), mostly through one cell that fell by a fifth. In the learned potential, eight copies of the cell with one molecule lowered it by 0.04 eV (3%) on average, and by up to 0.12 eV, in the 20 that converged. A harder search from another seed gave the same value, to 0.03 eV, in 24 of 28 cells, a lower one in two, a higher one in one, and no path in one. ", "film_alone": {"atoms_in_a_cell": {"O": 63, "Y": 42}, "density_g_per_cm3": 5.09, "median_gap_at_Γ_eV": {"r²SCAN+rVV10": 4.14, "rev-vdW-DF2": 3.66, "PBE0-D3(BJ)": 5.94, "r²SCAN": 4.21}}, "definitions": "A cell's path is the lowest that was found on which the gas can go on without end, in any one direction, through the periodic film. A window is a narrow place between two voids, and a top is a maximum of the energy along a path. The barrier to permeation is the highest top's energy minus the free gas's, and is negative where the whole path lies below that. The barrier to diffusion is that top's energy minus the cell's lowest site's, for a gas that has come to equilibrium among the sites. The gas has to stay whole, with no new covalent bond, though it may bind to a metal's ion, and H₂O, NH₃, HF and H₂ to any cation. Nothing here includes pinholes, cracks, grain boundaries, pores wider than a cell or transport after a reaction, any of which can carry far more in a real film.", "cells_with_a_value": 0, "doubts": ["Some of these results are doubtful; see the notes after them."], "notes_on_the_results": {"doubts": ["The gas broke up or bonded to the film in 387 of the learned potential's 496 relaxations to a site. Those runs are left out. Many starts force it into tight places, so that share isn't a likelihood. Such a reaction could hold it more tightly, or carry it through in another form. A path also has to go round any hop in which it reacts, which can make the barrier far higher.", "There is no value in cells 1, 2, 3 and 5. The gas that the learned potential was shown reacted in at least four fifths of its first relaxations, so no path was searched for.", "There is no value in cell 4. The learned potential found no endless path on which the gas that it was shown stays whole, so DFT had none to try."]}, "run_times": ["r²SCAN+rVV10 relaxation and vibrations of the free gas, in VASP (3 atoms): 507 s on 16 vCPUs (Intel Xeon).", "single points in r²SCAN+rVV10, then rev-vdW-DF2, then r²SCAN, then PBE0-D3(BJ), in VASP, 11 runs (3 to 108 atoms): 158 to 4,406 s each on 16 vCPUs (AMD EPYC, Intel Xeon).", "r²SCAN+rVV10 relaxation of the film alone, in VASP, 6 runs (105 atoms): 367 to 2,326 s each on 16 vCPUs (AMD EPYC, Intel Xeon).", "the search for sites and paths with the learned potential PET-MAD-S 1.6, 5 runs (108 atoms): 497 to 883 s each on 16 vCPUs (AMD EPYC).", "r²SCAN+rVV10 relaxation of the gas at a site, in VASP, 10 runs (108 atoms): 217 to 1,022 s each on 16 vCPUs (AMD EPYC, Intel Xeon).", "single points in r²SCAN+rVV10, in VASP, 5 runs (105 atoms): 398 to 593 s each on 16 vCPUs (AMD EPYC, Intel Xeon).", "r²SCAN+rVV10 vibrations of the gas in the held film, in VASP, 5 runs (108 atoms): 1,432 to 4,344 s each on 16 vCPUs (AMD EPYC, Intel Xeon)."]}